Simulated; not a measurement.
{"formula": "CsZnAlAs2", "space_group": "Cmme", "property": "orbital make-up of the electronic states", "method": {"name": "r²SCAN+rVV10, with Löwdin's projections of the states", "program": "our DFT code", "known_error": "In our tests on 61 crystals, our DFT code and VASP agreed within 0.05 eV on a centre and 1 point on a share nine times in ten, but another choice of orbitals often changes a share by 10 to 60% of itself, and typically moves a centre by 0.1 eV, or by 0.3 for an early metal's d and 0.7 for a metal's p."}, "notes": ["Our DFT code projects the states on free atoms' orbitals, made orthogonal by Löwdin's method, and our own script averages over energy, so counts and shares are approximate.", "A shell's centre is the mean energy of the middle 80% of its filled states, over all its element's atoms, and its marks are the means around their 10% and 90% points. Its count includes its share of the bonds, so a formally empty shell has one too.", "In our tests against measurement (in arXiv:1505.05245 and arXiv:2007.11150), r²SCAN put the d states of Zn and Cd 1.6 to 3.2 eV too high.", "Energies are from the valence-band top, and states are counted down to −17 eV. A shell may have gaps between its marks, so its centre is a mean and needn't be a level. Weight in a distant band can pull a mark far out, and the centre too.", "The shares of the highest filled and the lowest empty state are means over any states that are degenerate with them. Those within 0.3 eV can differ, since a flatter band nearby can outweigh that state.", "The empty d shell of Cs isn't projected on, so the other atoms' shares take in part of that weight.", "These states are calculated without spin–orbit coupling, which would split Cs 5p.", "The remaining notes are on the crystal's structure and ground state.", "The gap in r²SCAN+rVV10 is typically 20 to 30% too narrow, by our tests."], "caution": "Some of these results are doubtful; see the notes after them.", "structure": {"cell": {"a": 6.164, "b": 14.785, "c": 6.17}, "sites": [["Cs", "4g", 0, 0.25, 0.2342], ["Zn", "4c", 0, 0, 0], ["Al", "4b", 0.25, 0, 0.5], ["As", "8m", 0, 0.1002, 0.7121]], "relaxed_in": "r²SCAN+rVV10", "starting_structure": "a calculated one from the Alexandria database"}, "values": {"filled_shells": {"Cs 5p": {"electrons_per_atom": 6.0, "centre_eV": -8.85, "lower_mark_eV": -9.1, "upper_mark_eV": -8.6}, "Zn 3d": {"electrons_per_atom": 10.0, "centre_eV": -7.1, "lower_mark_eV": -7.3, "upper_mark_eV": -7.0}, "Al 3p": {"electrons_per_atom": 1.9, "centre_eV": null, "lower_mark_eV": null, "upper_mark_eV": -1.2}, "As 4s": {"electrons_per_atom": 1.7, "centre_eV": -9.95, "lower_mark_eV": -11.4, "upper_mark_eV": -4.3}, "As 4p": {"electrons_per_atom": 4.2, "centre_eV": -1.98, "lower_mark_eV": -4.6, "upper_mark_eV": -0.6}}, "shares_within_0.3_eV_of_the_valence_band_top_percent": {"As 4p": 93, "Al 3p": 3, "the rest": 4}, "shares_within_0.3_eV_of_the_conduction_band_bottom_percent": {"Al 3p": 13, "As 4p": 7, "As 4s": 3, "the rest": 77}, "shares_of_the_highest_filled_state_percent": {"As 4p": 94, "Al 3p": 4, "the rest": 3}, "shares_of_the_lowest_empty_state_percent": {"As 4p": 4, "the rest": 96}}, "ground_state": {"method": "r²SCAN+rVV10", "program": "our DFT code", "energy_above_hull_meV_per_atom": 70, "magnetic_order": "none"}, "notes_on_the_results": {"notes": ["Part of Al 3p lies far down, among the s bands, which pull its lower mark down to −10.7 eV, and can pull its centre too, which comes out at −4.86 eV, so neither is given as a value.", "The highest energy at which Cs 5p holds most of the states is −8.56 eV, and the next band begins 1.15 eV above that.", "The rest of the states lies in shells that aren't named, such as most elements' outer s, or in no orbital, as between the atoms. At the conduction-band bottom it is so large that the named shells are a poor description. Most metals' empty p shells aren't projected on, so their neighbours' counts and shares take in part of that weight.", "The remaining notes are on the crystal's structure and ground state.", "The crystal lies 70 meV per atom above another structure of this formula, one from our own calculations in space group I-4m2."]}, "run_times": {"this_property": ["Our DFT code, r²SCAN+rVV10 single point with density of states (10 atoms, 100 k-points, 900-point k-mesh for the density of states): 15 s on 16 vCPUs (AMD EPYC)."]}}